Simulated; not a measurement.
{"formula": "Ni3Sn2S2", "space_group": "R-3m", "property": "Bader charges", "method": {"name": "r²SCAN, with Bader's analysis of the density", "program": "our DFT code", "known_error": "In our tests on over 100 crystals, our DFT code's and VASP's mean charges of an element differed by 0.01 e in the median, and by about 0.3 e at most, in perchlorates, where our DFT code's match a calculation with all the electrons."}, "notes": ["A Bader charge is not an oxidation state: in a salt it's usually smaller, and in an alloy it also counts how the atoms share the space.", "Our own script averages the atoms' charges, and gives any maximum of the density on a bond between two like atoms of a non-metal or metalloid to those atoms.", "Electrons between the atoms, as in an electride, count as an atom's unless the density has a maximum there.", "The values leave out spin–orbit coupling."], "values": {"mean_charges_e": {"Ni": 0.08, "Sn": 0.65, "S": -0.78}, "mean_basin_volumes_Å3": {"Ni": 12.0, "Sn": 19.8, "S": 19.2}}, "structure": {"cell": {"a": 5.503, "c": 13.048}, "sites": [["Ni", "9d", 0.5, 0, 0.5], ["Sn", "3a", 0, 0, 0], ["Sn", "3b", 0, 0, 0.5], ["S", "6c", 0, 0, 0.2794]], "relaxed_in": "r²SCAN", "starting_structure": "a measured one from the Crystallography Open Database"}, "ground_state": {"method": "r²SCAN", "program": "our DFT code", "energy_above_hull_meV_per_atom": 0, "magnetic_order": "none"}, "run_times": {"this_property": ["Our DFT code, r²SCAN single point with Bader charges (7 atoms, 9×9×9 k-mesh): 30 s on 4 vCPUs (AMD EPYC)."]}}